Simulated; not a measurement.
{"formula": "CrFe3Sb4", "space_group": "P-3m1", "property": "magnetic ground state among collinear orders", "method": {"name": "r²SCAN", "program": "dft", "known_error": "On metals of V to Ni other than oxides and halides in our tests, it told rightly whether a magnet has a net moment or is an antiferromagnet in 82 of 96, made strong magnets' net moments 14% too large on average, and gave moments to 13 of 22 that have no magnetic order. Its competing phases and elements may have used any of our builds. Put on one zero, their energies agreed within 0.13 meV per atom in nine of ten, but about one magnetic run in fifty ended in another state."}, "notes": ["The moments are spins alone, and a site's is that within a sphere whose radius is about 0.4 of its atom's shortest bond.", "A label such as Fe1 counts that element's sites, in the structure's order.", "The values with spin–orbit coupling rest on a further run, with no atom moved and the spins started along c. All the others leave it out.", "r²SCAN puts the magnetic metals Cr, Fe and Co too low in energy beside many of their compounds, so one that has been made can seem unstable, most of all where that element is among its competing phases.", "Plain r²SCAN's moments in the antiferromagnetic metals that we tested were about right where the measured ones are large, but 1 to 2 μB too high where those are about 2 μB or less. Plain r²SCAN also gives moments, small or large, to many metals that have no magnetic order."], "caution": "Some of these results are doubtful; see the notes after them.", "structure": {"cell": {"a": 4.063, "c": 10.733}, "sites": [["Cr", "1a", 0, 0, 0], ["Fe", "1b", 0, 0, 0.5], ["Fe", "2c", 0, 0, 0.2619], ["Sb", "2d", "1/3", "2/3", 0.1383], ["Sb", "2d", "1/3", "2/3", 0.6209]], "relaxed_in": "r²SCAN", "starting_structure": "a calculated one from the Alexandria database"}, "values": {"magnetic_order": "antiferromagnetic", "kind_of_order_is_decided_in_this_method": true, "net_moment_μB_per_formula_unit": 0.0, "site_moments_μB": {"Cr": [3.29, -3.29], "Fe1": [2.5, -2.5], "Fe2": [2.51, -2.51], "Sb1": [0.04, -0.04], "Sb2": [0.04, -0.04]}, "with_spin_orbit": {"sizes_of_spin_moments_μB": {"Cr": 3.3, "Fe": 2.51}}, "without_it_on_the_same_k_points": {"sizes_of_spin_moments_μB": {"Cr": 3.3, "Fe": 2.51}}, "list_of_orders_from_another_structure_or_filling": [{"order": "the ground state's order (spins opposed in none of the Fe1–Fe2 pairs at 2.53 Å, none of the Cr–Fe2 pairs at 2.82 Å and 2/3 of the Cr–Cr pairs at 4.12 Å)", "energy_meV_per_magnetic_atom": -39}, {"order": "spins opposed in none of the Fe1–Fe2 pairs at 2.53 Å, all of the Cr–Fe2 pairs at 2.82 Å and 2/3 of the Cr–Cr pairs at 4.12 Å", "energy_meV_per_magnetic_atom": -8.0}, {"order": "parallel spins", "energy_meV_per_magnetic_atom": 0}, {"order": "Cr opposed to Fe (spins opposed in none of the Fe1–Fe2 pairs at 2.53 Å, all of the Cr–Fe2 pairs at 2.82 Å and none of the Cr–Cr pairs at 4.12 Å)", "energy_meV_per_magnetic_atom": 40}, {"order": "spins opposed in all of the Fe1–Fe2 pairs at 2.53 Å, none of the Cr–Fe2 pairs at 2.82 Å and 2/3 of the Cr–Cr pairs at 4.12 Å", "energy_meV_per_magnetic_atom": 59}]}, "ground_state": {"method": "r²SCAN", "program": "dft", "energy_above_hull_meV_per_atom": 98}, "notes_on_the_results": {"notes": ["By their coarse meshes of k-points, the list's energies can be several meV off.", "The runs in the list of orders had another structure, spin state or filling of the orbitals than the ground state, so their energies don't measure the coupling of its spins.", "Spins are parallel out to 2.81 Å, and opposed in 2/3 of the Cr–Cr pairs at 4.06 Å and in 2/3 of the Fe1–Fe1 pairs at 4.06 Å. The spins form alternating (100) layers, 3.5 Å apart.", "This is the lowest state found from 11 collinear starts. The list's distances and energies, per Cr or Fe atom, are from rougher runs with fewer k-points, on the structure to which parallel spins first relaxed. With the two compared states relaxed and with the full k-points, this state lies 34 meV per Cr or Fe atom below parallel spins. The list leaves out further states, from +47 up.", "Parallel spins gain 24 meV per Cr or Fe atom by a distortion that changes the crystal's symmetry, to which an opposed order led, and the comparison allows for that.", "In its magnetic order, a distortion strains the crystal by up to 2.1% and shifts atoms by up to 0.07 Å, which is averaged out in the structure that is given."]}}